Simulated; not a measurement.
{"formula": "SrNiF6", "space_group": "R-3m", "property": "point defect", "of": {"defect": "interstitial F"}, "method": {"name": "r²SCAN supercell at one k-point, searched from several starting structures in PBEsol, corrected for its size, and set against HSE06's band edges", "program": "VASP 6.6.1, with our DFT code for the band edges and the permittivity, and pydefect 0.10.1 for the correction"}, "notes": ["Charges from +1 to −1 were calculated, in a supercell of 72 atoms whose images lie 9.7 Å apart. There, at one mean-value k-point, away from Γ, VASP relaxed ten defect structures with PBEsol, and then, with r²SCAN, the best at each charge that the defect held. A relaxation stops, often at its first step in the second functional, once it is predicted to gain under 4 meV more in the first or 8 meV in the second, and that gain is counted. One that runs out of steps may have up to 50 meV left. The size correction (after Kumagai and Oba) uses a static permittivity of 7.5 to 10.2 by axis.", "Each charge's spin was chosen at a k-point that splits degenerate levels, and in PBEsol unless another came close there, so a higher one may be the true one. Only its likeliest places were calculated, so a lower one may have been missed. Only the nearest neighbours are listed, so longer bonds may be left out. The host's Ni may turn high-spin beside a defect, which wasn't sought, so lower states may have been missed.", "The remaining notes are on the crystal's structure and ground state.", "The gap of a halide in r²SCAN is typically 25 to 35% too narrow, by our tests."], "caution": "Some of these results are doubtful; see the notes after them.", "structure": {"cell": {"a": 7.106, "c": 6.625}, "sites": [["Sr", "3a", 0, 0, 0], ["Ni", "3b", 0, 0, 0.5], ["F", "18h", 0.115, 0.885, 0.6614]], "relaxed_in": "r²SCAN", "starting_structure": "a measured one from the Crystallography Open Database"}, "values": {"stable_charges": null, "transition_levels": null, "formation_energy_with_fermi_level_at_valence_band_top_eV": null, "formation_energy_with_fermi_level_in_mid_gap_eV": null}, "ground_state": {"method": "r²SCAN", "program": "our DFT code", "energy_above_hull_meV_per_atom": 0, "magnetic_order": "none"}, "notes_on_the_results": {"notes": ["The band edges are HSE06's, by our DFT code, 3.9 eV apart. Aligned by the mean electrostatic potential, HSE06's valence-band top lies 1.26 eV below r²SCAN's, and its conduction-band bottom 0.69 eV above r²SCAN's, whose gap is 1.98 eV with the supercell's settings. Unless it is said below, a deep level stays put while those edges move, so its depth changes by that edge's shift.", "The defect's levels aren't settled, since at a charge of −1 a run didn't finish or didn't settle.", "The study goes on without counting those runs of the defect, so none of the numbers below is settled. That leaves no calculated state at a charge of −1, though one there may be stable. It may lie far lower, so any formation energy below may be far too high, and any charge beyond those that were calculated is a guess. As the Fermi level rises through the gap, the defect's charge goes from +1 to 0. (+1/0) lies 1.41 eV above the valence-band top and 2.53 eV below the conduction-band bottom.", "At a charge of 0, with one unpaired electron and 57% of the atoms' spin on one F, it has 2 F at 1.94 Å, and 2 F atoms have moved 0.8 Å away from it. At a charge of +1, it has 2 F at 1.71 Å.", "Formation energy, not settled: 2.45 eV with the Fermi level in mid-gap (1.04 eV at the valence-band top and 2.45 eV at the conduction-band bottom), under the conditions of growth that favour the defect most, with a chemical potential, counted from the element at 0 K, of −1.09 eV for F, in equilibrium with F₂ gas at 1000 K and 1 bar. Under the conditions that favour it least, it costs 0.05 eV more.", "At a charge of −1 at least one starting structure didn't settle, or rearranged the whole cell, and is left out.", "The remaining notes are on the crystal's structure and ground state.", "An estimate puts this formula's other structure higher. It rests on a stored DFT result in our DFT code's r²SCAN."], "on_the_method": {"known_error": "This sort of defect wasn't checked systematically, but donors' levels deeper than 0.1 eV were 0.4 eV from measured ones on average, and anion vacancies' 0.6 eV; formation energies were 0.5 eV off for Schottky and Frenkel pairs, nearly all in halides, and a like calculation of neutral oxygen vacancies was 0.8 eV off."}}, "run_times": {"this_property": ["Our DFT code, r²SCAN single point (8 atoms, 100 k-points): 7 s on 4 vCPUs (AMD EPYC).", "Our DFT code, HSE06 single point with band energies (8 atoms, 5×5×5 k-mesh, bands at 3 k-points): 30 s on 16 vCPUs (AMD EPYC).", "Our DFT code, r²SCAN single point with band energies (8 atoms, 176 k-points, bands at 4 k-points): 6 s on 4 vCPUs (AMD EPYC).", "Our DFT code, r²SCAN DFPT Γ-point phonons, permittivity and Born charges with their ground state (8 atoms, 160 k-points, further k-points of its own for the field's response): 22 s on 16 vCPUs (AMD EPYC).", "pydefect, finite-size charge corrections, 8 runs: 2 to 3 s each on 4 vCPUs, summing to 22 s.", "Its runs, timed or not, include those on the perfect crystal, and any on an element, but not those behind its hull of competing phases."]}}